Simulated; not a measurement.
{"material": "amorphous Al₀.₇Si₀.₃O₁.₆₅ on GaN", "family": "amorphous insulators on GaN and silicon carbide", "design": {"channel": "GaN", "host": "Al", "guest": "Si", "share": 0.3, "nitrogen": 0}, "what": "one cell of amorphous Al₀.₇Si₀.₃O₁.₆₅", "formula": "Al32O76Si14", "method": "Quenched from the melt with the learned potential PET-MAD, which also gave the vibrations, and relaxed with its cell in r²SCAN (our DFT code). The gap with vibrations is from one snapshot, so its difference from the gap at rest is noisy. A gap is at Γ. It passes over one filled level for every 20 anions, and up to as many empty ones that are spread over fewer than ten atoms. Our DFT code is version 0.2.0, and VASP is version 6.6.1, in our patched build r10. PET-MAD gives forces in two ways, as the gradient of its energy and by a quicker direct prediction, which needn't agree with it. This cell was quenched with the gradient, and the glasses in the method's own check against measurements with the direct forces. The optical permittivity is from r²SCAN in VASP.", "check_against_measurements": {"summary": "Barriers for holes were compared with 18 photoemission values from three groups, mostly of simple oxides on GaN. A change of insulator within one group's values was 0.63 eV off, against 1.03 eV for predicting no change, but among the metal oxides alone it was hardly better than predicting no change. Barriers for electrons failed the same check (1.6 eV off, no better than no change), and oxynitrides, the interface's own dipole and the other properties are unchecked.", "properties": {"barrier for holes": {"bar": "missed, with an error in a change of 0.63 eV, where 0.5 was allowed and predicting no change gives 1.03", "least_change_taken_as_resolved": "0.65 eV"}}, "failed": {"barrier for electrons": "an error in a change of 1.63 eV, against a bar of 0.50 and 1.60 for predicting no change"}}, "known_limit": "Against 12 measured cases on GaN and SiC, ten of this method's conduction edges were within about 0.8 eV, as often high as low. MgO's was about 3 eV too low, and that of an oxide of Al and Ti 1.5 eV too high. So a change in the barrier for electrons between insulators was no better than predicting none.", "caveats": ["By our own rule, a cell is partly crystallised if its cations' strongest Bragg peak is over half a perfect crystal's. Glassy ones have 0.15 to 0.4 of it, and some lie between.", "The hybrid's gaps of these glasses can miss those of real films by about 2 eV either way. Silica's is 9.9 eV against a measured 8.9 (Afanas'ev and Stesmans, 2000), and MgO's barriers on GaN are 2.3 eV for holes and 0.1 for electrons, against a measured 1.2 and 2.8 (Supardan and colleagues, 2019)."], "quench_ps": 14.4, "partly_crystallised": false, "density_g_cm3": 2.527, "optical_permittivity_zz": 2.399, "gap_ev": {"r2scan": 4.365, "hse06": 5.464, "dielectric_dependent_pbe0": 7.909, "dielectric_dependent_pbe0_with_vibrations": 7.75}, "cations": {"Al": {"anions_around": 4.188, "median_bond_angstrom": 1.783}, "Si": {"anions_around": 4.0, "median_bond_angstrom": 1.623}}, "largest_force_left_ev_angstrom": 0.032, "structure_from_learned_potential": {"lattice_angstrom": [[11.749, 0.0, 0.0], [0.0, 11.749, 0.0], [0.0, 0.0, 11.749]], "sites_fractional": [["O", 0.372, 0.16, 0.7972], ["O", 0.7953, 0.6269, 0.1147], ["O", 0.8898, 0.4975, 0.9234], ["O", 0.1335, 0.3732, 0.1108], ["Al", 0.7303, 0.7137, 0.8425], ["O", 0.0348, 0.6075, 0.0797], ["O", 0.8433, 0.1268, 0.8614], ["Al", 0.1329, 0.6262, 0.3949], ["Al", 0.6511, 0.9425, 0.2311], ["Si", 0.3549, 0.0811, 0.4528], ["O", 0.8422, 0.1672, 0.4497], ["O", 0.0152, 0.0695, 0.6595], ["O", 0.1624, 0.5379, 0.2726], ["Al", 0.9528, 0.122, 0.9588], ["O", 0.4263, 0.5822, 0.9021], ["Al", 0.141, 0.411, 0.3567], ["O", 0.9209, 0.0013, 0.0417], ["Si", 0.5222, 0.8776, 0.4657], ["O", 0.4346, 0.9798, 0.4895], ["Al", 0.5509, 0.2495, 0.5149], ["O", 0.5352, 0.3804, 0.4169], ["O", 0.6184, 0.8891, 0.5649], ["O", 0.4553, 0.761, 0.4875], ["Al", 0.9839, 0.4828, 0.5762], ["O", 0.3984, 0.5499, 0.5022], ["O", 0.2723, 0.0946, 0.5757], ["Al", 0.7988, 0.7763, 0.1843], ["O", 0.1265, 0.3783, 0.8618], ["O", 0.4263, 0.4401, 0.214], ["O", 0.0762, 0.1208, 0.428], ["Al", 0.9181, 0.0031, 0.1947], ["Al", 0.5172, 0.491, 0.5595], ["O", 0.9993, 0.2408, 0.0307], ["O", 0.6019, 0.0613, 0.1629], ["Al", 0.7736, 0.5568, 0.2461], ["Al", 0.3401, 0.0353, 0.7213], ["O", 0.8116, 0.1937, 0.6709], ["O", 0.2061, 0.5896, 0.8592], ["Al", 0.1425, 0.5221, 0.1247], ["O", 0.5723, 0.4436, 0.0272], ["Si", 0.4864, 0.1999, 0.8576], ["O", 0.4912, 0.6593, 0.1085], ["O", 0.9308, 0.343, 0.5458], ["O", 0.8936, 0.6032, 0.5274], ["Si", 0.42, 0.3988, 0.7248], ["O", 0.2889, 0.4283, 0.7241], ["Si", 0.5553, 0.4164, 0.1573], ["O", 0.6558, 0.541, 0.5203], ["Al", 0.5461, 0.4964, 0.8877], ["O", 0.9631, 0.9326, 0.8184], ["Al", 0.9587, 0.2053, 0.3742], ["Al", 0.9454, 0.8639, 0.9673], ["O", 0.9455, 0.146, 0.2343], ["O", 0.4655, 0.3379, 0.6094], ["O", 0.3882, 0.1405, 0.1688], ["O", 0.0334, 0.3188, 0.3094], ["Al", 0.0537, 0.7979, 0.2165], ["Al", 0.8932, 0.7188, 0.4276], ["O", 0.7448, 0.7205, 0.6902], ["O", 0.1077, 0.8787, 0.9478], ["O", 0.8655, 0.7388, 0.9196], ["O", 0.2783, 0.5731, 0.0732], ["O", 0.8167, 0.457, 0.3453], ["O", 0.5109, 0.5061, 0.7165], ["Al", 0.5782, 0.749, 0.0426], ["Si", 0.2227, 0.8559, 0.0318], ["O", 0.6639, 0.8244, 0.1349], ["O", 0.7006, 0.321, 0.5167], ["O", 0.5966, 0.1257, 0.5691], ["Si", 0.3636, 0.6686, 0.4426], ["O", 0.62, 0.7782, 0.9088], ["O", 0.5634, 0.2792, 0.1871], ["Al", 0.4061, 0.3406, 0.3428], ["Al", 0.0488, 0.2543, 0.1726], ["Al", 0.3883, 0.5901, 0.1834], ["O", 0.4682, 0.9695, 0.7196], ["O", 0.5098, 0.1777, 0.9904], ["O", 0.9365, 0.8058, 0.1195], ["O", 0.8013, 0.93, 0.2473], ["O", 0.025, 0.7206, 0.3449], ["O", 0.0745, 0.5089, 0.6903], ["O", 0.6378, 0.4874, 0.2444], ["Al", 0.7561, 0.8518, 0.6084], ["Al", 0.9062, 0.6149, 0.0112], ["O", 0.3685, 0.659, 0.307], ["Al", 0.1365, 0.2947, 0.9761], ["Si", 0.5192, 0.161, 0.1263], ["O", 0.2652, 0.3406, 0.3682], ["O", 0.7552, 0.9724, 0.6998], ["O", 0.6873, 0.5637, 0.859], ["Si", 0.8214, 0.2582, 0.5492], ["O", 0.4755, 0.3439, 0.8429], ["O", 0.3047, 0.7688, 0.9628], ["O", 0.2717, 0.0325, 0.3579], ["O", 0.2104, 0.9657, 0.7584], ["O", 0.8267, 0.4906, 0.7022], ["O", 0.2551, 0.2093, 0.9994], ["O", 0.1622, 0.1395, 0.1843], ["O", 0.0447, 0.9443, 0.2607], ["Al", 0.6839, 0.4317, 0.4067], ["Al", 0.7384, 0.2143, 0.8006], ["Al", 0.5978, 0.0177, 0.6671], ["Si", 0.3077, 0.6292, 0.9439], ["O", 0.7298, 0.3497, 0.8502], ["O", 0.1823, 0.7976, 0.1473], ["O", 0.7966, 0.6941, 0.3136], ["O", 0.0855, 0.5002, 0.4639], ["O", 0.6028, 0.1532, 0.7955], ["O", 0.8584, 0.8336, 0.5085], ["O", 0.2325, 0.7003, 0.4705], ["Al", 0.1207, 0.0921, 0.5667], ["Al", 0.8829, 0.0498, 0.7295], ["O", 0.2732, 0.9835, 0.0542], ["O", 0.4289, 0.1963, 0.42], ["Al", 0.768, 0.5918, 0.61], ["Si", 0.2725, 0.1174, 0.0961], ["Al", 0.1383, 0.0514, 0.3064], ["Si", 0.7927, 0.4692, 0.8346], ["Si", 0.1695, 0.4784, 0.7809], ["Si", 0.0985, 0.9769, 0.8342], ["O", 0.5758, 0.8917, 0.343], ["O", 0.0831, 0.1005, 0.8893]]}, "structure_after_r2scan": {"lattice_angstrom": [[11.639, -0.208, -0.056], [-0.208, 11.725, 0.128], [-0.056, 0.128, 11.912]], "sites_fractional": [["O", 0.3725, 0.1558, 0.797], ["O", 0.7906, 0.6283, 0.1169], ["O", 0.8898, 0.5016, 0.9309], ["O", 0.1321, 0.3761, 0.1127], ["Al", 0.7292, 0.713, 0.8407], ["O", 0.0311, 0.6133, 0.0894], ["O", 0.847, 0.1264, 0.8582], ["Al", 0.1318, 0.6264, 0.3903], ["Al", 0.6522, 0.9431, 0.2246], ["Si", 0.3551, 0.0774, 0.4535], ["O", 0.8427, 0.1726, 0.4533], ["O", 0.0128, 0.0732, 0.6548], ["O", 0.1585, 0.5367, 0.273], ["Al", 0.9578, 0.1212, 0.9544], ["O", 0.4273, 0.5868, 0.9028], ["Al", 0.1361, 0.4097, 0.3599], ["O", 0.9218, 0.9997, 0.0368], ["Si", 0.5243, 0.8794, 0.4601], ["O", 0.4344, 0.9756, 0.4871], ["Al", 0.548, 0.2524, 0.5203], ["O", 0.5324, 0.3859, 0.4227], ["O", 0.6195, 0.8919, 0.5605], ["O", 0.463, 0.7568, 0.4788], ["Al", 0.9881, 0.4889, 0.5772], ["O", 0.3948, 0.5482, 0.5042], ["O", 0.2729, 0.0879, 0.5731], ["Al", 0.7944, 0.777, 0.1838], ["O", 0.1225, 0.382, 0.865], ["O", 0.4244, 0.4318, 0.2145], ["O", 0.0741, 0.1088, 0.4246], ["Al", 0.9223, 0.9951, 0.1865], ["Al", 0.5161, 0.4938, 0.5611], ["O", 0.0036, 0.2363, 0.0311], ["O", 0.6065, 0.0621, 0.1551], ["Al", 0.7718, 0.5583, 0.2484], ["Al", 0.3413, 0.0317, 0.7214], ["O", 0.8098, 0.1939, 0.6709], ["O", 0.2077, 0.5928, 0.8596], ["Al", 0.139, 0.5249, 0.1271], ["O", 0.5668, 0.4441, 0.0291], ["Si", 0.4876, 0.2002, 0.858], ["O", 0.491, 0.6577, 0.1066], ["O", 0.9291, 0.3517, 0.5566], ["O", 0.8973, 0.6071, 0.5307], ["Si", 0.4191, 0.3995, 0.7256], ["O", 0.2873, 0.4276, 0.7285], ["Si", 0.5547, 0.4134, 0.1579], ["O", 0.6585, 0.5429, 0.5243], ["Al", 0.5423, 0.4973, 0.8913], ["O", 0.9613, 0.9337, 0.8183], ["Al", 0.9566, 0.1907, 0.3689], ["Al", 0.9432, 0.8646, 0.9654], ["O", 0.9452, 0.1372, 0.2312], ["O", 0.4634, 0.3386, 0.6133], ["O", 0.3913, 0.1381, 0.1688], ["O", 0.031, 0.3117, 0.3092], ["Al", 0.0534, 0.7912, 0.2105], ["Al", 0.8922, 0.7198, 0.4262], ["O", 0.7453, 0.7222, 0.6907], ["O", 0.1068, 0.8767, 0.9479], ["O", 0.8633, 0.7384, 0.9207], ["O", 0.2769, 0.5734, 0.073], ["O", 0.8164, 0.4626, 0.3499], ["O", 0.5092, 0.5103, 0.7155], ["Al", 0.5775, 0.7487, 0.0374], ["Si", 0.2239, 0.857, 0.0309], ["O", 0.6605, 0.8255, 0.1312], ["O", 0.7001, 0.3211, 0.5179], ["O", 0.5898, 0.1277, 0.5746], ["Si", 0.3664, 0.6648, 0.4375], ["O", 0.6212, 0.7772, 0.9056], ["O", 0.5712, 0.2775, 0.184], ["Al", 0.4019, 0.3434, 0.3501], ["Al", 0.0493, 0.2511, 0.1729], ["Al", 0.3898, 0.5835, 0.1821], ["O", 0.4672, 0.964, 0.7199], ["O", 0.5076, 0.179, 0.99], ["O", 0.933, 0.8075, 0.1178], ["O", 0.8021, 0.9272, 0.2439], ["O", 0.0232, 0.7189, 0.3422], ["O", 0.0793, 0.5151, 0.6898], ["O", 0.6356, 0.4867, 0.2445], ["Al", 0.7568, 0.8532, 0.606], ["Al", 0.9024, 0.6181, 0.0167], ["O", 0.3743, 0.6473, 0.3052], ["Al", 0.1394, 0.3009, 0.9807], ["Si", 0.5225, 0.1612, 0.1238], ["O", 0.2605, 0.3417, 0.3766], ["O", 0.7547, 0.9711, 0.6977], ["O", 0.6862, 0.5619, 0.8622], ["Si", 0.8225, 0.2617, 0.551], ["O", 0.4759, 0.3452, 0.843], ["O", 0.3067, 0.7727, 0.964], ["O", 0.2724, 0.0295, 0.3576], ["O", 0.2076, 0.9635, 0.7572], ["O", 0.8268, 0.4975, 0.7107], ["O", 0.2581, 0.2173, 0.0029], ["O", 0.1645, 0.139, 0.1843], ["O", 0.0479, 0.9383, 0.2536], ["Al", 0.6842, 0.4355, 0.4133], ["Al", 0.7417, 0.2148, 0.8008], ["Al", 0.5966, 0.0125, 0.6635], ["Si", 0.3095, 0.6326, 0.9455], ["O", 0.7354, 0.3468, 0.8554], ["O", 0.1849, 0.7963, 0.1459], ["O", 0.7936, 0.6956, 0.3131], ["O", 0.086, 0.5006, 0.4634], ["O", 0.6029, 0.1559, 0.7991], ["O", 0.8555, 0.8323, 0.5052], ["O", 0.2366, 0.7029, 0.4593], ["Al", 0.1199, 0.0862, 0.5633], ["Al", 0.8827, 0.0535, 0.7284], ["O", 0.273, 0.9876, 0.0504], ["O", 0.4274, 0.1977, 0.4225], ["Al", 0.7719, 0.5949, 0.6145], ["Si", 0.2738, 0.1201, 0.0956], ["Al", 0.1395, 0.0468, 0.3045], ["Si", 0.7934, 0.471, 0.8404], ["Si", 0.1705, 0.4814, 0.7829], ["Si", 0.0991, 0.9762, 0.8352], ["O", 0.5771, 0.9, 0.3395], ["O", 0.0883, 0.0996, 0.8875]]}, "run_times": ["r²SCAN and HSE06 on the channel's crystal in our DFT code (4 atoms): 11 s on 16 vCPUs (Intel Xeon).", "melt and quench of the insulator on the channel with PET-MAD, 10 runs (304 atoms): 1,506 to 1,748 s each on 16 vCPUs (AMD EPYC).", "r²SCAN relaxation of the stack in our DFT code, 10 runs (394 atoms): 277 to 868 s each on 16 vCPUs (AMD EPYC, Intel Xeon).", "melt, quench and vibrations of the glass with PET-MAD, on its energy's gradient, 6 runs (122 atoms): 3,114 to 6,176 s each on 4 vCPUs (AMD EPYC, Intel Xeon).", "r²SCAN relaxation of the glass in our DFT code, 6 runs (122 atoms): 150 to 490 s each on 16 vCPUs (AMD EPYC, Intel Xeon).", "levels of the glass in our DFT code, once with HSE06 and twice with dielectric-dependent PBE0, 6 runs (122 atoms): 171 to 415 s each on 16 vCPUs (AMD EPYC, Intel Xeon)."]}